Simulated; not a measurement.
{"material": "amorphous Zn₄₁In₂₈Sn₂₄W₇ oxide", "nominal_atomic_percent": {"In": 11.11, "O": 60.32, "Sn": 9.52, "W": 2.78, "Zn": 16.27}, "how_its_cells_were_made": "The learned potential PET-MAD-S 1.6 cooled 6 melts of about 99 atoms (starting temperature 3100 to 3600 K) at 73 to 200 K/ps, with its pressure corrected to DFT's, to 45% of their starting temperature, and then to 300 K in a few ps. VASP, in r²SCAN+rVV10 without spin, then relaxed each glass's atoms and volume at 0 K. Springs kept the hot anions from pairing. So fast a quench leaves more disorder than a real glass has, and the composition may really crystallise or unmix.", "cell": "Number 6 of 6. One cell's values scatter about the glass's.", "atoms_in_the_cell": {"In": 12, "O": 61, "Sn": 9, "W": 3, "Zn": 16}, "structure": {"method": "A learned potential's quench, last relaxed in r²SCAN+rVV10 by our DFT code.", "cubic_cell_side_angstrom": 11.075, "positions_angstrom": {"In": [[6.55, 6.92, 9.11], [9.13, 8.74, 7.94], [4.86, 9.53, 8.29], [10.14, 0.25, 6.1], [8.94, 5.87, 6.35], [0.27, 7.74, 1.45], [1.41, 1.61, 3.81], [10.99, 6.12, 9.76], [5.7, 1.26, 10.47], [6.33, 10.71, 2.68], [5.57, 4.7, 6.94], [2.44, 0.59, 8.81]], "O": [[1.75, 2.62, 8.45], [10.43, 9.6, 0.96], [5.28, 1.0, 1.42], [10.17, 4.13, 9.24], [0.07, 1.94, 5.35], [7.73, 5.06, 10.18], [7.28, 6.38, 2.02], [2.52, 2.87, 2.6], [2.76, 5.18, 4.63], [1.46, 0.34, 10.56], [1.98, 0.26, 6.76], [9.58, 1.65, 10.56], [9.4, 3.89, 6.32], [11.01, 9.31, 6.69], [2.62, 9.46, 8.68], [10.25, 6.07, 0.63], [8.15, 7.74, 10.12], [6.74, 9.03, 4.11], [7.58, 3.44, 3.57], [8.73, 8.02, 5.97], [11.07, 1.14, 2.24], [7.99, 2.53, 8.77], [8.49, 10.69, 7.24], [10.85, 6.43, 5.36], [2.72, 10.97, 3.9], [4.73, 4.81, 2.53], [6.24, 2.47, 6.76], [4.13, 9.68, 6.23], [4.56, 0.42, 8.93], [4.53, 9.66, 2.4], [1.59, 8.75, 4.7], [3.16, 2.28, 5.26], [6.71, 8.59, 7.66], [8.38, 1.59, 5.26], [1.06, 4.44, 6.67], [1.16, 3.46, 0.12], [1.43, 5.99, 2.01], [7.24, 10.94, 10.03], [9.42, 3.68, 0.95], [1.95, 8.99, 1.88], [5.13, 6.68, 6.2], [7.9, 9.56, 1.76], [7.11, 2.72, 0.16], [8.11, 0.87, 2.67], [9.8, 9.93, 9.51], [4.69, 7.72, 9.45], [10.89, 3.97, 3.41], [7.24, 5.65, 7.62], [0.93, 7.9, 10.42], [7.42, 6.24, 4.75], [10.15, 6.78, 8.01], [9.96, 7.78, 3.07], [10.45, 1.3, 7.94], [3.7, 7.6, 3.75], [10.1, 10.26, 4.27], [3.95, 4.17, 8.04], [1.97, 5.65, 9.49], [5.7, 0.95, 4.46], [2.34, 7.37, 7.1], [5.63, 3.97, 4.92], [4.0, 2.72, 10.69]], "Sn": [[2.05, 9.34, 6.69], [10.59, 8.37, 4.86], [10.88, 3.16, 7.53], [2.7, 3.85, 9.74], [0.18, 4.46, 1.53], [6.61, 7.95, 5.72], [8.83, 0.59, 8.98], [9.66, 10.75, 2.37], [6.48, 5.16, 3.36]], "W": [[3.02, 9.25, 3.22], [8.55, 3.43, 10.24], [6.74, 2.26, 5.09]], "Zn": [[7.98, 7.96, 2.94], [0.5, 9.8, 10.38], [3.17, 5.94, 2.76], [8.08, 2.54, 1.85], [3.36, 6.78, 5.55], [0.79, 6.33, 7.07], [3.74, 0.47, 5.62], [2.71, 7.54, 9.38], [0.88, 4.99, 4.64], [2.73, 3.35, 6.74], [0.31, 1.61, 0.3], [3.78, 3.61, 3.96], [8.31, 6.36, 0.46], [8.35, 9.49, 10.95], [9.66, 3.03, 4.55], [3.8, 2.16, 1.48]]}}, "density": {"method": "The volume that VASP's r²SCAN+rVV10 gave after the learned potential's quench.", "known_error": "It was 4% from the measured density (root mean square) in 45 oxide glasses and dense films.", "g_per_cm3": 6.14}, "thermal_conductivity": {"method": "Calculated by the harmonic theory of Allen and Feldman, in r²SCAN+rVV10 without spin, by our plane-wave PAW DFT code. That relaxed the cell's atoms again at its volume, to 0.003 eV/Å, and found its force constants by perturbation theory, at 500 eV and Γ. They were interpolated to 4×4×4 wavevectors, with the long-ranged forces of the Born charges. A mode's diffusivity sums its couplings to the others by the heat flux, and we gave that sum's delta function a Gaussian's standard deviation of 0.97 meV, which is four spacings of the lower half of the modes. The modes have Bose–Einstein statistics, and the structure is frozen at every temperature. Anharmonicity, the long free paths of sound waves, any electrons' heat and a film's interfaces are left out.", "known_error": "It usually reads low, and it failed its check on films. For about 55 bulk oxide glasses at room temperature, it gave a median 0.8 of the measured value, and 0.65 to 1.1 for eight in ten. About a quarter of those were measured as diffusivities, which we multiplied by our own heat capacities. For 19 oxide and nitride films the median was 0.8 too, but that range was 0.5 to 1.6, and it predicted the changes between one laboratory's films no better than assuming none. In–Zn and In–Ga–Zn oxides read 0.45 to 0.75, and no oxide of Hf or Zr could be checked. Other temperatures are nearly unchecked, and the cold values can be much lower still, as Si₃N₄'s was at 100 K.", "at_300_k_w_per_m_k": 0.658, "along_x_y_and_z_at_300_k_w_per_m_k": [0.639, 0.729, 0.606], "by_temperature_w_per_m_k": {"100 K": 0.384, "150 K": 0.494, "200 K": 0.57, "250 K": 0.622, "300 K": 0.658, "400 K": 0.702, "500 K": 0.726, "600 K": 0.74}}, "dielectric_response": {"method": "Perturbation theory in r²SCAN+rVV10 by our DFT code, on a shifted 2×2×2 mesh, with the ions' part from the harmonic modes at Γ. One soft mode can dominate that part in a cell.", "known_error": "These weren't themselves checked against measurements. In 356 oxide cells both constants were a median 2% above those of a method in VASP, whose static constant erred by about 25% against measured oxides. That one was 1.6 to 1.8 times too high for five of nine films with much La or Zr, and only 0.4 to 0.6 of the four highest measured constants, those of Nb₂O₅, SrTa₂O₆, LaLuO₃ and a bismuth borate.", "electronic_dielectric_constant": 4.15, "static_dielectric_constant": 13.2, "mean_born_charges_e": {"In": 3.3, "O": -2.05, "Sn": 3.85, "W": 5.47, "Zn": 2.13}}, "notes_on_the_results": {"remarks": ["1 of the 6 melts showed Bragg peaks at first, and ended amorphous only when cooled again, faster."]}, "run_times": ["r²SCAN+rVV10 relaxation, perturbation theory with a field and Allen–Feldman sums in our DFT code (101 atoms): 760 s on 16 vCPUs (AMD EPYC)."]}